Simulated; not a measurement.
{"formula": "MnSeS", "space_group": "R3m", "property": "effective masses", "method": {"name": "r²SCAN+rVV10 without spin–orbit coupling or phonons, as the bare bands' conductivity masses, averaged over each edge's carriers at 300 K", "program": "The DFT code and BoltzTraP2 26.3.1", "known_error": "We have no test on magnets, whose masses depend strongly on the functional."}, "notes": ["A carrier's mass is the harmonic mean over directions.", "The distance to the next band is the least at one k-point, among the states within 0.1 eV of the edge.", "The masses are averaged over magnetic domains.", "The moments are held in their order, which a real crystal may have lost at 300 K. Another order, even of nearly the same energy, can halve or double a heavy mass.", "The magnetic cell is 4 times as large as the crystal's primitive cell. That folds the bands, so the next band can be the same one, brought from another wavevector.", "The remaining notes are on the crystal's structure and ground state.", "A non-collinear magnetic order, of which none was calculated, may be lower.", "r²SCAN+rVV10 can choose the wrong magnetic order, or give one to a crystal that really has none."], "caution": "Some of these results are doubtful; see the notes after them.", "values": {"electron_mass_mₑ": 1.0, "electron_masses_by_direction_mₑ": {"in the ab plane": 0.74, "along c": 6.2}, "electron_density_of_states_mass_mₑ": 3.1, "effective_density_of_conduction_states_at_300_K_per_cm3": 1.4e+20, "distance_to_the_next_conduction_band_of_its_spin_eV": 0.1, "hole_mass_mₑ": 0.54, "hole_masses_by_direction_mₑ": {"in the ab plane": 0.38, "along c": 3.1}, "hole_density_of_states_mass_mₑ": 0.75, "effective_density_of_valence_states_at_300_K_per_cm3": 1.6e+19, "distance_to_the_next_valence_band_of_its_spin_eV": 0.03}, "structure": {"cell": {"a": 3.421, "c": 17.693}, "sites": [["Mn", "3a", 0, 0, 0], ["Se", "3a", 0, 0, 0.2501], ["S", "3a", 0, 0, 0.7381]], "relaxed_in": "r²SCAN+rVV10", "starting_structure": "a calculated one from the Alexandria database"}, "ground_state": {"method": "r²SCAN+rVV10", "program": "dft", "energy_above_hull_meV_per_atom": 8, "magnetic_order": "antiferromagnetic"}, "notes_on_the_results": {"notes": ["The gap of these bands, 0.16 eV, is well under HSE06's, 0.39, but HSE06 can overstate the gaps of such compounds, so either may be the nearer.", "The real crystal may be a metal, without these band edges.", "A check of the slopes at some points suggests that the interpolation makes the holes about 8% too heavy.", "The remaining notes are on the crystal's structure and ground state.", "The crystal's relaxation began in space group Cm with 3 atoms in the primitive cell, and ended within 0.03 Å of the higher symmetry of space group R3m.", "In its magnetic order, a distortion strains the crystal by up to 0.4% and shifts atoms by up to 0.02 Å, which is averaged out in the structure that is given.", "Calculated moments can open a gap as narrow as this crystal's in one that is really a metal, as r²SCAN's do in TaSe₂, though a real gap may also be wider."]}, "run_times": {"this_property": ["r²SCAN+rVV10 single point with band energies, 6 runs (12 atoms, 1,152 k-points, spin-polarised): from 2.1 min (bands at 124 k-points) to 5.2 min (bands at 298 k-points) on 16 vCPUs (AMD EPYC), summing to 18 min.", "BoltzTraP2, band interpolation and Boltzmann transport (12 atoms, 12 bands, 649 irreducible k-points): 12 s on 4 vCPUs (Intel Xeon).", "Together these used 4.7 vCPU-hours."]}}